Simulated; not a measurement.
{"formula": "SrCa2SnTe4", "space_group": "P2/m", "property": "electronic permittivity and Born charges", "method": {"name": "HSE06 perturbation theory, with the ions held, on the structure from r²SCAN+rVV10", "program": "dft", "known_error": "In our tests of HSE06 on 19 crystals without moments, the electronic permittivity was typically 2% from the measured one, and at worst 35% too low."}, "notes": ["The indices and the reflectance, at normal incidence, hold well below the gap and above the vibrations, and the polarisability is by Clausius and Mossotti's relation. A single permittivity is a mean over directions, and the single index and the reflectance follow from the mean electronic permittivity. The principal indices are listed lowest first, and the birefringence is their spread.", "Tensors have x along a and y in the plane of a and b, and a Born tensor is that of the atom at its site's listed position, with a row for each direction of the field. An element's sites are numbered in the structure's order.", "The structure's stability wasn't tested in HSE06.", "The values leave out spin–orbit coupling.", "The remaining notes are on the crystal's structure and ground state.", "The gap in r²SCAN+rVV10 is typically 20 to 30% too narrow, by our tests."], "caution": "Some of these results are doubtful; see the notes after them.", "structure": {"cell": {"a": 7.885, "b": 4.548, "c": 7.912, "beta": 109.41}, "sites": [["Sr", "1a", 0, 0, 0], ["Ca", "1f", 0, 0.5, 0.5], ["Ca", "1g", 0.5, 0, 0.5], ["Sn", "1e", 0.5, 0.5, 0], ["Te", "2m", 0.2536, 0, 0.7444], ["Te", "2n", 0.2584, 0.5, 0.2593]], "relaxed_in": "r²SCAN+rVV10", "starting_structure": "a calculated one from the Alexandria database"}, "values": {"electronic_permittivity": 7.68, "refractive_index": 2.77, "principal_refractive_indices": [2.711, 2.771, 2.83], "birefringence": 0.119, "reflectance_below_the_gap": 0.221, "electronic_polarisability_Å3_per_formula_unit": 44.1, "electronic_permittivity_tensor": [[7.38, 0, -0.09], [0, 8.01, 0], [-0.09, 0, 7.65]], "born_charges_e": [{"site": "Sr", "mean": 2.24, "tensor": [[2.72, 0, 0.28], [0, 2.21, 0], [0.22, 0, 1.79]]}, {"site": "Ca1", "mean": 2.96, "tensor": [[3.18, 0, 0.14], [0, 2.6, 0], [0.14, 0, 3.09]]}, {"site": "Ca2", "mean": 2.2, "tensor": [[1.64, 0, -0.2], [0, 2.27, 0], [-0.13, 0, 2.69]]}, {"site": "Sn", "mean": 3.91, "tensor": [[3.44, 0, -0.34], [0, 4.67, 0], [-0.35, 0, 3.61]]}, {"site": "Te1", "mean": -3.01, "tensor": [[-2.52, 0, -0.44], [0, -3.6, 0], [-0.5, 0, -2.91]]}, {"site": "Te2", "mean": -2.64, "tensor": [[-2.98, 0, 0.5], [0, -2.27, 0], [0.57, 0, -2.68]]}]}, "ground_state": {"method": "r²SCAN+rVV10", "program": "dft", "energy_above_hull_meV_per_atom": 35, "magnetic_order": "none"}, "notes_on_the_results": {"notes": ["Those differ slightly, which adds to the error of any difference between the runs, and can by itself fail a check.", "The field's first k-mesh was too coarse, so HSE06's response is from a finer one."]}, "run_times": {"this_property": ["HSE06 single point (8 atoms, 16 k-points): 15 s on 16 vCPUs (Intel Xeon).", "HSE06 DFPT permittivity and Born charges with their ground state (8 atoms, 16 k-points): 7.1 min on 16 vCPUs (Intel Xeon).", "r²SCAN DFPT permittivity and Born charges with their ground state (8 atoms, 16 k-points): 2.6 min on 4 vCPUs (Intel Xeon).", "r²SCAN DFPT permittivity and Born charges with their ground state (8 atoms, 54 k-points, 250-point k-mesh for the density and further k-points of its own for the field's response): 61 s on 16 vCPUs (Intel Xeon).", "HSE06 DFPT permittivity and Born charges with their ground state (8 atoms, 54 k-points, further k-points of its own for the field's response): 4.3 min on 32 vCPUs (Intel Xeon).", "Together these used 4.7 vCPU-hours."]}}